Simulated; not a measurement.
{"formula": "CuZn5", "space_group": "Cm", "property": "Bader charges", "method": {"name": "r²SCAN, with Bader's analysis of the density", "program": "our DFT code", "known_error": "In our tests on over 100 crystals, our DFT code's and VASP's mean charges of an element differed by 0.01 e in the median, and by about 0.3 e at most, in perchlorates, where our DFT code's match a calculation with all the electrons."}, "notes": ["Sites are numbered by element in the order of the structure's list, and are given only where an element's atoms differ by 0.05 e or more.", "A Bader charge is not an oxidation state: in a salt it's usually smaller, and in an alloy it also counts how the atoms share the space.", "Our own script averages the atoms' charges, and gives any maximum of the density on a bond between two like atoms of a non-metal or metalloid to those atoms.", "Electrons between the atoms, as in an electride, count as an atom's unless the density has a maximum there."], "caution": "The crystal's structure or ground state is in some doubt; see the notes after the results.", "values": {"mean_charges_e": {"Cu": -0.17, "Zn": 0.03}, "charges_of_unlike_sites_e": {"Zn1": 0.01, "Zn2": 0.03, "Zn3": 0.04, "Zn4": 0.03, "Zn5": 0.06}, "mean_basin_volumes_Å3": {"Cu": 13.1, "Zn": 13.5}}, "structure": {"cell": {"a": 9.647, "b": 2.725, "c": 6.3, "beta": 103.18}, "sites": [["Cu", "2a", 0, 0, 0], ["Zn", "2a", 0.0574, 0, 0.6163], ["Zn", "2a", 0.3388, 0, 0.6778], ["Zn", "2a", 0.3926, 0, 0.2725], ["Zn", "2a", 0.6668, 0, 0.3311], ["Zn", "2a", 0.7201, 0, 0.9484]], "relaxed_in": "r²SCAN", "starting_structure": "a calculated one from the Alexandria database"}, "ground_state": {"method": "r²SCAN", "program": "our DFT code", "energy_above_hull_meV_per_atom": 5, "magnetic_order": "none"}, "notes_on_the_results": {"notes": ["The remaining notes are on the crystal's structure and ground state.", "Another structure of this formula, one from OQMD in space group P-62m, lies 5 meV per atom below the crystal."]}, "run_times": {"this_property": ["Our DFT code, r²SCAN single point with Bader charges (6 atoms, 1,152 k-points): 61 s on 4 vCPUs (Intel Xeon)."]}}